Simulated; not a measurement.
{"formula": "C11H6ClO3P", "space_group": "P-1", "property": "band gap", "method": {"name": "HSE06, without phonons or spin–orbit coupling, but for the values that name the coupling", "program": "dft", "known_error": ""}, "notes": ["Coordinates of k are in the reciprocal axes of the conventional cell."], "values": {"band_gap_eV": 3.34, "gap_type": "direct", "valence_top_at": "zone-boundary point k = (0.5, 0, 0)", "conduction_bottom_at": "zone-boundary point k = (0.5, 0, 0)", "least_direct_gap_eV": 3.34, "band_gap_with_spin_orbit_eV": 3.34}, "structure": {"cell": {"a": 6.876, "b": 8.263, "c": 10.111, "alpha": 104.67, "beta": 101.11, "gamma": 113.16}, "sites": [["C", "2i", 0.1672, 0.2843, 0.1985], ["C", "2i", 0.1811, 0.1189, 0.1971], ["C", "2i", 0.1895, 0.4091, 0.3264], ["C", "2i", 0.2185, 0.08, 0.3215], ["C", "2i", 0.2239, 0.3714, 0.4553], ["C", "2i", 0.2389, 0.4987, 0.5849], ["C", "2i", 0.2403, 0.2041, 0.4547], ["C", "2i", 0.2641, 0.4626, 0.7099], ["C", "2i", 0.2737, 0.1698, 0.5883], ["C", "2i", 0.282, 0.2999, 0.711], ["C", "2i", 0.2857, 0.9989, 0.593], ["H", "2i", 0.1413, 0.314, 0.0999], ["H", "2i", 0.165, 0.0198, 0.0968], ["H", "2i", 0.1821, 0.5392, 0.3319], ["H", "2i", 0.2292, 0.9522, 0.3167], ["H", "2i", 0.2299, 0.6262, 0.583], ["H", "2i", 0.271, 0.5564, 0.8093], ["P", "2i", 0.4033, 0.1426, 0.8855], ["O", "2i", 0.2623, 0.8681, 0.4943], ["O", "2i", 0.3033, 0.277, 0.8419], ["O", "2i", 0.3222, 0.9809, 0.7289], ["Cl", "2i", 0.2576, 0.6945, 0.0929]], "relaxed_in": "r²SCAN+rVV10", "starting_structure": "a measured one from the Crystallography Open Database"}, "ground_state": {"method": "r²SCAN+rVV10", "program": "dft", "energy_above_hull_meV_per_atom": 249, "band_gap_eV": 2.7, "magnetic_order": "none"}, "notes_on_the_results": {"notes": ["Spin–orbit coupling doesn't change the gap in r²SCAN on this structure, and so is taken not to change HSE06's."]}, "run_times": {"this_property": ["HSE06 single point with band energies (44 atoms, 24 k-points, bands at 6 k-points): 51 s on 32 vCPUs (Intel Xeon).", "r²SCAN single point, 2 runs (44 atoms): 12 s (24 k-points) and 20 s (96 k-points) on 16 vCPUs (Intel Xeon).", "r²SCAN single point with band energies, 2 runs (44 atoms, 24 k-points): 16 s (bands at 29 k-points) and 23 s (bands at 92 k-points) on 16 vCPUs (Intel Xeon).", "r²SCAN+SOC single point with band energies (44 atoms, 24 k-points, with a search for the band edges over many further k-points): 25 s on 16 vCPUs (Intel Xeon).", "Together these used 53 vCPU-minutes.", "Of these, the runs added for a study of the band edges with spin–orbit coupling (methods run: r²SCAN, r²SCAN+SOC) used 26 vCPU-minutes.", "A calculation may also rest on runs that weren't added for it."]}}